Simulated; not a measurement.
{"formula": "Ca2AuSn3", "space_group": "Fmmm", "property": "optical response and colour of a metal", "method": {"name": "r²SCAN", "program": "dft", "known_error": "In our tests on 21 metals, its reflectance near 633 nm missed the measured one by 4 percentage points in the median, but by 19 to 28 in copper, TiN and AuAl₂, and in an earlier test by 38 in VN."}, "notes": ["The spectrum is that of independent particles, without local fields or spin–orbit coupling. The free electrons' damping isn't calculated, but taken as 0.1 eV. The transitions between bands are smeared by 0.1 eV, and their lifetimes, which would smooth peaks and dips, are left out.", "A reflectance is a flat surface's at normal incidence, and the colour is that of its mirror reflection in daylight. They and ε are means over polarisations. The film is free-standing and has that mean ε, and the sunlight is AM1.5G. The sphere is far smaller than the wavelength, and a value for a range is a mean over photon energy. The dip is the lowest clear local minimum from 390 to 750 nm, and its place is only rough.", "The lowest plasmon is taken as the first energy at which ε₁ rises through zero with an ε₂ under 2, or under 5 if that zero is sharp. The strongest peak of energy loss can lie far higher. Over 8 eV ε₁ often grazes zero, so the plasmon can be many eV wide, and another zero could have counted. Its energy hasn't been tested against measurement."], "values": {"unscreened_plasma_energy_of_free_electrons_eV": 2.57, "least_unscreened_plasma_energy_over_polarisations_eV": 1.87, "polarisation_of_plasmon_and_onset": "along b", "lowest_plasmon_eV": 11.99, "interband_onset_eV": null, "reflectance_percent": {"450 nm": 46, "550 nm": 52, "633 nm": 51, "650 nm": 50}, "permittivity_at_633_nm": {"ε1": 8.7, "ε2": 27}, "dip_in_reflectance": {"wavelength_nm": 440, "reflectance_percent": 46}, "interband_ε2": {"0.5 eV": 29, "0.75 eV": 29, "1 eV": 22, "1.25 eV": 18, "1.5 eV": 17, "2 eV": 27, "3 eV": 15, "5 eV": 6.1}, "colour_CIELAB": {"L*": 77, "a*": -2, "b*": 5, "C*": 5}, "sunlight_absorbed_by_an_opaque_piece_percent": 50, "daylight_through_a_10_nm_film_percent": 20, "width_of_hyperbolic_range_eV": 0.0, "absorption_of_a_small_sphere_in_water_um2_per_um3": {"400 to 700 nm": 14, "700 to 1350 nm": 6.1}, "mean_interband_ε2_from_800_to_2500_nm": 22}, "structure": {"cell": {"a": 8.889, "b": 9.345, "c": 16.175}, "sites": [["Ca", "8f", 0.25, 0.25, 0.25], ["Ca", "8g", 0.2503, 0, 0], ["Au", "8i", 0, 0, 0.3339], ["Sn", "8i", 0, 0, 0.1714], ["Sn", "16m", 0, 0.244, 0.4148]], "relaxed_in": "r²SCAN", "starting_structure": "a guess, made by putting other elements into a known structure and scaling its cell"}, "ground_state": {"method": "r²SCAN", "program": "dft", "energy_above_hull_meV_per_atom": 115, "magnetic_order": "none"}, "notes_on_the_results": {"notes": ["The free electrons' plasma energy is 2.57 eV (1.9 along a, 2.9 along b and 2.8 along c). The plasmon is given for light polarised along b, where the crystal conducts best. That polarisation's ε₁ first rises through zero at 0.57 eV, but with an ε₂ of 26 that is too damped to count as a plasmon. The lowest zero that is sharp, or has little loss, is the plasmon at 11.99 eV.", "Up to 8 eV, the mean ε₂ of the transitions between bands has a local peak of 28 at 2.0 eV. For light polarised along b, the ε₂ of the transitions between bands is already over 1 at 0.3 eV, the lowest energy that is looked at, so no onset is given. A clear window, in which it stays under 1 just above the plasmon, is looked for only where the plasmon lies under 5 eV.", "At 633 nm, by axis, ε is 1.7 + 7.9i along a, 12 + 34i along b and 12 + 38i along c. Depending on the polarisation, it reflects 34% along a, 58% along b and 60% along c, a contrast of 26 points.", "The absorption of a small sphere of it in water has no strong, clear peak between 0.5 and 5 eV, but rises to 82 μm² per μm³ by 5 eV. The sphere's plasmon needs ε₁ near −3.5 and a small ε₂.", "From 2.10 eV to 5.30 eV, ε₁ is negative for one polarisation and positive for another, and that is the widest of several such stretches. But to count as hyperbolic it has to be larger in size than ε₂ in both, and no such range is 0.05 eV wide. Within that stretch it comes nearest at 4.52 eV, where ε is 4.1 + 6.2i along a, −5.6 + 6.5i along b and −5.7 + 6.5i along c."]}, "run_times": {"this_property": ["r²SCAN single point with independent-particle optics (12 atoms, 192 k-points, 48-point k-mesh for the optics, 196 bands, k·p interpolation between the k-points): 2.9 min on 4 vCPUs (AMD EPYC)."]}}